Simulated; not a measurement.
{"property": "migration barrier of a dopant or an impurity", "host": "CdTe", "host_structure": "zinc-blende", "guest": "Ta", "defect": "interstitial Ta", "charge": 2, "unpaired_electrons": 3, "choice_of_charge": "A rough first look in r²SCAN tried the charges +4, +3, +2, +1 and 0. This one was taken as the lowest of those over part of the gap. It needn't be the stable one at a given Fermi level.", "definition": "The highest point of the lowest path that was found on which the guest can travel without end in at least one direction, counted from the defect's lowest form (a form is a relaxed local minimum), at a fixed charge and spin. As for diffusion in equilibrium, the path needn't pass through that form, though a guest that starts there has to get out of it first. The guest may take a host atom's site while that atom stays beside it (within 3.3 Å for the lowest form, unless the path has a lower one, and about 4.7 Å on the way, or 0.3 Å more in the larger cell). It leaves out the energy to form the defect, and any trapping at others.", "method": "Plane-wave PAW DFT in our DFT code, on the host's r²SCAN lattice, with the supercell fixed and all atoms free. Forms were relaxed from many starts and joined by climbing-image elastic bands, in r²SCAN at 420 eV, in 64 sites with 2×2×2 k-points. The search then went on from its low forms and hops in 128 sites with one mean-value k-point. In all it took 122 relaxations and 46 bands in r²SCAN. r²SCAN's barrier is from single points on the deciding structures, at 520 eV with 2×2×2 k-points. HSE06's adds to each of those the change from r²SCAN to HSE06 in the 64-site cell, where both relaxed the forms and the bands. HSE06 had no search of its own. The number of unpaired electrons was held, and a path on which it changes could be lower. A charged cell has a uniform background, and no correction, which would nearly cancel in a barrier. There is no zero-point, thermal, spin–orbit or added dispersion term.", "known_errors": "Against measured barriers of interstitials, r²SCAN missed 13 in covalent semiconductors, mostly silicon, by 0.11 eV on average (at worst 0.75 too low); 5 of H, Li and He in TiO₂, SnO₂ and In₂O₃ by 0.42 eV on average (at worst 1.15 too low); and 10 loosely measured ones, most in nitrides, by 0.43 eV on average (at worst 1.15 too low). HSE06 did about as well. None was of a halogen or in HfO₂, ZrO₂ or Al₂O₃, and a measured barrier can include trapping or be along a harder direction. The search can miss a lower form or path. A second one, with other random starts and twice the effort, moved 3 of 97 barriers by over 0.1 eV. VASP, on the same structures, came within 0.02 eV of 18 r²SCAN barriers of closed-shell defects in hosts with a gap, on average, and 0.11 at worst.", "doubts": ["Some of these results are doubtful; see the notes after them."], "migration_barrier_eV": {"r2SCAN": 0.98, "HSE06": null}, "r2SCAN_barrier_is_for_travel": "in all three dimensions", "why_null": {"HSE06": "The runs for its lowest form or its highest saddle gave no result."}, "directions": {"about": "These are r²SCAN's as relaxed, and those by extent count from form A. Directions and planes are in the conventional cell, and stand for their equivalents, which together may span more dimensions than one path does. All but the lowest had a lighter search, and so are upper bounds.", "r2SCAN_barriers_by_extent_of_travel_eV": {"in all three dimensions": 1.0}}, "path": {"about": "Structures and energies here are r²SCAN's as relaxed, before the final single points, and energies count from form A. A letter stands for all of a form's copies by symmetry, and a hop may be taken either way. Up to five of the lowest forms are listed, with those on the path. Other atoms than those named may lie well off their sites.", "forms": {"A": {"r2SCAN_energy_eV": 0.0, "is": "Ta between the sites. Nearest to the guest are 6 Te at 3.12 to 3.14 Å and 4 Cd at 3.13 to 3.15 Å."}, "B": {"r2SCAN_energy_eV": 0.01, "is": "Ta on a site of Cd, with a displaced Cd atom 3.0 Å from it. Nearest to the guest are 4 Te at 2.76 to 2.78 Å and 1 Cd at 2.96 Å."}, "C": {"r2SCAN_energy_eV": 0.39, "is": "Ta 0.3 Å from a site of Cd, with a displaced Cd atom 3.0 Å from it. Nearest to the guest are 4 Te at 2.74 to 2.85 Å and 1 Cd at 3.02 Å."}, "D": {"r2SCAN_energy_eV": 0.51, "is": "Ta between the sites. Nearest to the guest are 3 Te at 2.78 to 2.79 Å, 1 Te at 3.07 Å and 3 Cd at 3.12 to 3.14 Å."}, "E": {"r2SCAN_energy_eV": 0.52, "is": "Ta between the sites. Nearest to the guest are 1 Te at 2.66 Å, 3 Te at 2.91 to 2.93 Å and 3 Cd at 3.09 to 3.20 Å."}}, "hops": [{"hop": 1, "between": ["A", "E"], "largest_moves": "Ta by 2.7 Å", "r2SCAN_energies_along_it_eV": [0.0, 0.31, 1.0, 0.74, 0.57, 0.52, 0.52], "is_the_highest": true, "its_moments_or_occupations_change_on_the_way": true}], "a_sequence_of_hops_that_repeats": [1, 1], "at_the_highest_saddle": "Nearest to the guest are 3 Te at 2.74 Å and 3 Cd at 3.09 to 3.10 Å."}, "other_spins_with_energies_over_this_lowest_form": [{"unpaired_electrons": 1, "lowest_form_eV": {"r2SCAN": 0.0}, "top_of_its_path_eV": {"r2SCAN": 0.87}}], "r2SCAN_as_relaxed_by_sites_in_the_supercell_eV": {"64": 1.0, "128": 1.0, "64, for the larger cell's form and saddle": 1.0}, "structures": {"about": "The cells are the host's r²SCAN ones. The atoms are those within 4.5 Å of the guest, in Å from it, as r²SCAN relaxed them. The saddle needn't lie beside the lowest form.", "space_group": "F-43m (216)", "conventional_cell_ang": [[6.557, 0.0, 0.0], [0.0, 6.557, 0.0], [0.0, 0.0, 6.557]], "supercell_ang": [[0.0, 13.115, 13.115], [13.115, 0.0, 13.115], [13.115, 13.115, 0.0]], "lowest_form": ["Ta 0.00 0.00 0.00", "Te 0.00 -3.12 0.00", "Te 0.00 3.12 0.01", "Te 0.00 0.00 -3.13", "Te -3.13 0.00 0.00", "Cd 1.81 -1.80 1.81", "Te 0.00 0.01 3.13", "Te 3.14 0.01 0.00", "Cd -1.81 -1.81 -1.82", "Cd 1.82 1.81 -1.81", "Cd -1.81 1.82 1.82"], "highest_saddle": ["Ta 0.00 0.00 0.00", "Te 2.55 0.70 0.70", "Te -0.70 0.70 -2.55", "Te -0.71 -2.55 0.70", "Cd -2.72 -1.04 -1.04", "Cd 1.04 -1.03 2.74", "Cd 1.04 2.74 -1.03", "Cd -2.21 2.20 2.20", "Te -4.06 0.69 0.69", "Te -0.70 0.69 4.06", "Te -0.70 4.06 0.69", "Te 2.57 -2.58 -2.58", "Cd 0.97 -4.25 -0.97", "Cd 4.25 -0.98 -0.98", "Cd 0.98 -0.97 -4.25"]}, "notes_on_the_results": {"doubts": ["The search reached its limit of time before it had tried every likely hop, so a lower path is likelier than usual.", "If the spin changes on the way, to 1 unpaired electrons, the barrier in r²SCAN could be as low as 0.87 eV. The crossing between the spins wasn't calculated."]}, "warnings_in_any_run_including_those_set_aside": {"cutoff_below_recommended": "The cutoff of 420 eV is below the recommended 500 eV.", "changed_orbitals": "An atom's p, d or f electrons moved to other orbitals or atoms between two SCF runs.", "neb_electronic_states": "The barrier may be based on energies from two different electronic states.", "neb_end_point": "The first end point has a residual force of 0.0758 eV/Å, so the barrier from this end point is underestimated.", "unstable_start": "The SCF energy dropped by 0.265 eV from the starting state, which is more than expected.", "changed_spin": "The magnetic moment of an atom or the cell changed by 0.3 Bohr magnetons between two SCF runs."}, "run_times": ["a first look at one charge, with several r²SCAN relaxations side by side, in our DFT code (65 atoms): 5,091 s on 16 vCPUs (AMD EPYC).", "a stretch of the search, which is many r²SCAN relaxations and elastic bands, in our DFT code, 14 runs (65 to 129 atoms): 4,347 to 8,502 s each on 32 vCPUs (AMD EPYC).", "r²SCAN single point, in our DFT code, 6 runs (65 atoms): 112 to 377 s each on 16 vCPUs (AMD EPYC).", "r²SCAN single point, at the higher cutoff and on the finer mesh, in our DFT code, 7 runs (129 atoms): 454 to 682 s each on 16 vCPUs (AMD EPYC).", "r²SCAN single point, at the higher cutoff and on the finer mesh, in our DFT code, 6 runs (129 atoms): 441 to 708 s each on 32 vCPUs (AMD EPYC, Intel Xeon).", "relaxations in r²SCAN and then in HSE06, in our DFT code, 3 runs (65 atoms): 704 to 1,614 s each on 32 vCPUs (AMD EPYC).", "elastic bands in r²SCAN and then in HSE06, with their ends' relaxations, in our DFT code, 4 runs (65 atoms): 3,654 to 10,738 s each on 32 vCPUs (Intel Xeon)."]}